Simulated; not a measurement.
{"formula": "Tb3NTe3", "space_group": "P2_1/c", "property": "band gap", "method": {"name": "HSE06, without phonons or spin–orbit coupling, but for the values that name the coupling", "program": "our DFT code", "known_error": "In our tests on six semiconductors with 4f electrons in the core, HSE06's gap was narrower than the measured one, mostly an edge of absorption, by 0.35 eV on average and by up to 0.6."}, "notes": ["Real 4f levels can lie within the gap, and absorb light below it.", "Coordinates of k are in the reciprocal axes of the conventional cell.", "The remaining notes are on the crystal's structure and ground state.", "Tb is calculated as trivalent, with its 4f electrons held in the core, so their moment and levels are left out. Its PAW file is pslibrary's, regenerated with an added f projector that was set by agreement with VASP.", "The ground state's values with spin–orbit coupling are our DFT code's without it, plus the changes that VASP finds in r²SCAN, since our DFT code can't add it with our PAW files that hold 4f electrons in the core."], "caution": "The crystal's structure or ground state is in some doubt; see the notes after the results.", "values": {"band_gap_eV": 1.72, "gap_type": "indirect, but nearly direct", "valence_top_at": "Γ", "conduction_bottom_at": "zone-boundary point k = (0.5, 0, 0)", "least_direct_gap_eV": 1.73, "least_direct_gap_at": "Γ", "band_gap_with_spin_orbit_eV": 1.55, "least_direct_gap_with_spin_orbit_eV": 1.56}, "structure": {"cell": {"a": 8.1, "b": 11.951, "c": 8.635, "beta": 109.14}, "sites": [["Tb", "4e", 0.1023, 0.0228, 0.3605], ["Tb", "4e", 0.2683, 0.709, 0.1574], ["Tb", "4e", 0.3405, 0.0893, 0.7954], ["N", "4e", 0.1735, 0.5344, 0.1238], ["Te", "4e", 0.0075, 0.2339, 0.6863], ["Te", "4e", 0.2744, 0.5204, 0.583], ["Te", "4e", 0.4536, 0.189, 0.5152]], "relaxed_in": "r²SCAN+rVV10", "starting_structure": "a calculated one from the Materials Project"}, "ground_state": {"method": "r²SCAN+rVV10", "program": "our DFT code", "energy_above_hull_meV_per_atom": 0, "band_gap_eV": 1.37, "band_gap_with_spin_orbit_eV": 1.2, "magnetic_order_without_4f_moments": "none"}, "notes_on_the_results": {"notes": ["The gap with spin–orbit coupling is HSE06's, less the 0.17 eV that the coupling takes from the gap in VASP's r²SCAN on this structure. That is only an estimate, and may be too wide, since VASP's band edges weren't searched for. The least direct gap with it is estimated in the same way. The coupling can't be added in our DFT code, since our PAW files with 4f electrons in the core are only scalar-relativistic.", "The remaining notes are on the crystal's structure and ground state.", "Learned potentials relaxed some other structures of this formula and put them higher, and DFT didn't calculate them, so one may still be lower.", "The ground state's band edges weren't searched for again with spin–orbit coupling, so its gap with that may be too wide."]}, "run_times": {"this_property": ["Our DFT code, HSE06 single point with band energies (28 atoms, 12 k-points, bands at 5 k-points): 9.2 min on 32 vCPUs (AMD EPYC)."]}}